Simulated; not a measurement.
{"molecule": "YCl3(NMe3)", "what": "How trichloro(trimethylamine)yttrium ionises, takes up an electron and breaks into ions, in the gas", "formula": "C3H9Cl3NY", "ligands": {"NMe3": "trimethylamine"}, "about": "Each species is calculated as one molecule in vacuum, in its lowest form found. Molecules are chosen to fill series, and some have never been made.", "series": ["The ions of MCl3(NMe3), in the gas", "The ions of YCl3L (L neutral), in the gas", "Ions by the loss of Cl from MCl3(NMe3), in the gas", "Ions by the loss of Cl from YCl3L (L neutral), in the gas", "Ions by the loss of NMe3 from MCl3(NMe3), in the gas", "Ions by the loss of L from YCl3L (L neutral), in the gas"], "method": {"program": "PySCF 2.15.1, with density fitting. Our own code converges most of its orbitals, by direct minimisation, moves the atoms, and does some of its sums in a faster order.", "structures": "Relaxed in ωB97X-D3(BJ) and def2-TZVP (def2-SVP on C and H past 12 atoms), with core potentials beyond Kr, and with diffuse s and p functions for an anion. Differences of its forces gave the harmonic vibrations. Hirshfeld's charges and spins rest on spherical, spin-restricted Hartree–Fock atoms in their ground configurations, with fractional fillings.", "search": "A neutral's shapes, conformers and spins were searched with the learned potential OrbMol-v2, and then with DFT. Each ion was relaxed in its likely spins, first in def2-SVP, from the neutral's structure, from forms that the potential proposed and, with up to 8 atoms, from stretched and bent ones. It's the lowest form that any start reached, even if its bonds changed. Other isomers weren't searched for, and may lie lower.", "energies": "Differences of single points on those structures, with all electrons and scalar relativity (X2C), in x2c-TZVPPall with diffuse s, p and d functions (on H, x2c-TZVPall with a diffuse s). Each electronic state is the lowest found in ωB97X-D3(BJ), and the other methods start from it. Open shells are unrestricted, and so is a singlet where that was found to lower it. The main method is ωB97M-V, whose VV10 term is added after convergence, and B2GP-PLYP is a double hybrid. Each species has the spin that is lowest in ωB97M-V, unless all three other functionals put another lower. PBE0, and r²SCAN more so, tend to spread a hole or an extra electron too widely, which makes such ions too stable. An anion counts only if it holds its electron, in ωB97M-V and at its own structure, since the energy of one that doesn't depends on the basis.", "shared_terms": "Every method's value includes the same spin–orbit shift, from two-component X2C with Boettger's screening, in a split-valence basis, with 30% exact and 70% non-collinear Slater exchange, whose spin part is scaled where a transition metal's spin would otherwise change. In tests that scaling itself lowered a state by up to 0.14 eV (2% of an ionisation energy), and which states had it isn't recorded. The shift can also miss much of a degenerate level's lowering, which matters most in small radicals of heavy metals. Adiabatic values and thresholds are for 0 K, with the same unscaled zero-point energies. Vertical ones have none. An affinity is positive where the anion lies below the neutral.", "neutrals_whose_search_was_refined_in_PBE0-D3(BJ)_in_dft": ["YCl3(NMe3)", "YCl3", "NMe3"]}, "checks_against_measurements": ["On 24 measured vertical ionisation energies of transition metals' compounds (d⁰ and d¹⁰ halides and oxides, metallocenes and two carbonyls), ωB97M-V is off by a mean of 0.22 eV (2.3%), which passes the limit of 5% that was set beforehand, as do its trends. It had no case like this one, so this counts as unchecked.", "On 23 measured adiabatic ionisation energies of transition metals' compounds (small oxides, carbonyls, Cp compounds and three monofluorides), ωB97M-V is off by a mean of 0.22 eV (2.9%), which passes the limit of 5% that was set beforehand, as do its trends. It had no case like this one, so this counts as unchecked.", "On 36 measured adiabatic electron affinities of transition metals' compounds (mostly oxides and carbonyls, with only two halides), ωB97M-V is off by a mean of 0.20 eV (9.8%), which passes the limit of 12% that was set beforehand, as do its trends. It had no case like this one, so this counts as unchecked.", "On 14 measured vertical detachment energies (two thirds of them of metal halides' closed-shell anions), ωB97M-V is off by a mean of 0.13 eV (2.7%), but that is too few to judge. It gave no value for 1 more. Its mean signed error is -2.0%, and its largest is 0.22 eV. Its differences between related molecules are 17% off, and 5 of the 5 that are clearly not zero have the right sign. The other methods' mean errors are PBE0-D3(BJ) 11.1% on 14, r²SCAN-D4 15.0% on 14, B2GP-PLYP-D3(BJ) 5.4% on 14, CCSD(T) 1.2% on 14.", "On 16 measured thresholds of dissociative ionisation (of halomethanes, three hydrides and three carbonyls), ωB97M-V is off by a mean of 0.25 eV (2.1%), which passes the limit of 3% that was set beforehand, as do its trends. It had no case like this one, so this counts as unchecked.", "Vertical affinities and the other thresholds have no check of their own."], "check_of_the_search": "120 of these molecules, of up to 25 atoms, were drawn at random and calculated again from other starts, with twice the search. Of 63 main-group ones, 59 kept their ionisation energies and adiabatic affinity within 0.05 eV (about 0.5% of an ionisation energy), and in 1 a value changed by over 0.2 eV or only one search found the ion. Of 57 with a transition metal, 54 kept their ionisation energies and adiabatic affinity within 0.05 eV (about 0.5% of an ionisation energy), and in none a value changed by over 0.2 eV or only one search found the ion.", "check_in_a_second_code": "Psi4 1.11 repeated ωB97M-V's single points for 56 small molecules drawn at random, from its own first guess and with no search for the electronic state. Of 99 adiabatic ionisation energies and affinities, 88 agree within 0.02 eV (about 0.2% of an ionisation energy, or 1% of an affinity), and 9 differ by over 0.1 eV. In 8 of those Psi4's total energies are the higher, as they would be if it stopped in a higher state. The median difference is 0.3 meV. ", "ionisation": {"vertical_ionisation_energy": {"eV": {"ωB97M-V": 10.85, "PBE0-D3(BJ)": 10.22, "r²SCAN-D4": 9.83, "B2GP-PLYP-D3(BJ)": 10.61}, "agreement": "They agree on its sign, and span 1.02 eV (9% of ωB97M-V's).", "of_which_eV": {"spin–orbit": -0.01}}, "adiabatic_ionisation_energy": {"the_ion_is": "loosely held pieces", "eV": {"ωB97M-V": 8.99, "PBE0-D3(BJ)": 8.77, "r²SCAN-D4": 8.66, "B2GP-PLYP-D3(BJ)": 9.1}, "agreement": "They agree on its sign, and span 0.44 eV (5% of ωB97M-V's).", "of_which_eV": {"zero-point": -0.08, "spin–orbit": 0.0}}, "the_ion's_relaxation_from_the_neutral's_structure_in_ωB97M-V_eV": -1.79, "the_orbital_that_is_emptied_in_ωB97M-V": {"percent_on": {"Cl 3p": 99}, "rms_radius_Å": 2.7, "without_that_electron_it_is_a": "doublet"}, "notes": ["YCl3(NMe3)⁺ has 1 stretched or broken Y–N bond (4.10 Å). Without the long bond, its pieces are YCl3 (Hirshfeld charge +0.12) and C3H9N (Hirshfeld charge +0.88).", "A spectrum is unlikely to show the adiabatic value, since that form is so unlike the neutral, and a barrier may lie between them.", "In the search's def2-SVP, the lowest form with the neutral's bonds is a doublet 0.7 eV higher, which may not be a minimum."]}, "attachment": {"adiabatic_electron_affinity": {"eV": {"ωB97M-V": 0.23, "PBE0-D3(BJ)": 0.31, "r²SCAN-D4": 0.34, "B2GP-PLYP-D3(BJ)": 0.25}, "agreement": "They agree on its sign, and span 0.11 eV (48% of ωB97M-V's).", "of_which_eV": {"zero-point": 0.01, "spin–orbit": 0.0}}, "anion's_vertical_detachment_energy": {"eV": {"ωB97M-V": 0.7, "PBE0-D3(BJ)": 0.83, "r²SCAN-D4": 0.83, "B2GP-PLYP-D3(BJ)": 0.78}, "agreement": "They agree on its sign, and span 0.13 eV (19% of ωB97M-V's).", "of_which_eV": {"spin–orbit": 0.0}}, "the_extra_electron's_orbital_in_the_relaxed_anion_in_ωB97M-V": {"percent_on": {"Y 5s": 45, "Y 4d": 24, "beyond the free atoms' filled and partly filled shells": 24}, "rms_radius_Å": 2.5, "without_that_electron_it_is_a": "singlet"}, "notes": ["At the neutral's structure, YCl3(NMe3)⁻ isn't bound in these calculations, so no vertical affinity is given.", "With its dipole of 5.8 D in ωB97M-V, the neutral may hold an electron very weakly at its own structure, farther out than these bases reach."]}, "breaking": {"a_threshold_is": "The least energy that an electron has to bring, for two parts at rest in their lowest forms. An ion can appear later than that, since no barrier or rate of breaking is calculated, and attachment happens only at the molecule's resonances, which aren't calculated either. A negative threshold means that the step gives out energy. To break a bond into neutrals or an ion pair, an electron usually has to excite the molecule first, which can take several eV more than the energy given. Only the breaks that are listed were calculated, and another, such as one within a ligand or the loss of H2 or HX, may need less.", "breaks": [{"parts": [{"species": "YCl2(NMe3)", "name": "dichloro(trimethylamine)yttrium", "spins": {"YCl2(NMe3)": "doublet", "YCl2(NMe3)⁺": "singlet", "YCl2(NMe3)⁻": "singlet"}, "in_ωB97M-V_eV": {"adiabatic ionisation energy": 5.29, "adiabatic electron affinity": 0.61}}, {"species": "Cl", "name": "chlorine atom", "spins": {"Cl": "doublet", "Cl⁺": "triplet", "Cl⁻": "singlet"}, "in_ωB97M-V_eV": {"adiabatic ionisation energy": 12.99, "adiabatic electron affinity": 3.59}}], "thresholds": [{"bond dissociation energy at 0 K": "YCl3(NMe3) → YCl2(NMe3) + Cl", "eV": {"ωB97M-V": 5.83, "PBE0-D3(BJ)": 5.67, "r²SCAN-D4": 5.7, "B2GP-PLYP-D3(BJ)": 5.79}, "agreement": "They agree on its sign, and span 0.16 eV (3% of ωB97M-V's).", "of_which_eV": {"zero-point": -0.05, "spin–orbit": -0.04}}, {"dissociative ionisation": "e⁻ + YCl3(NMe3) → YCl2(NMe3)⁺ + Cl + 2 e⁻", "eV": {"ωB97M-V": 11.12, "PBE0-D3(BJ)": 11.01, "r²SCAN-D4": 11.05, "B2GP-PLYP-D3(BJ)": 11.11}, "agreement": "They agree on its sign, and span 0.11 eV (1% of ωB97M-V's).", "of_which_eV": {"zero-point": -0.04, "spin–orbit": -0.04}, "dissociation_energy_of_YCl3(NMe3)⁺_into_these_in_ωB97M-V_eV": 2.13}, {"dissociative ionisation": "e⁻ + YCl3(NMe3) → YCl2(NMe3) + Cl⁺ + 2 e⁻", "eV": {"ωB97M-V": 18.81, "PBE0-D3(BJ)": 18.64, "r²SCAN-D4": 18.73, "B2GP-PLYP-D3(BJ)": 18.68}, "agreement": "They agree on its sign, and span 0.17 eV (1% of ωB97M-V's).", "of_which_eV": {"zero-point": -0.05, "spin–orbit": -0.01}, "dissociation_energy_of_YCl3(NMe3)⁺_into_these_in_ωB97M-V_eV": 9.83}, {"dissociative attachment": "e⁻ + YCl3(NMe3) → YCl2(NMe3)⁻ + Cl", "eV": {"ωB97M-V": 5.22, "PBE0-D3(BJ)": 5.24, "r²SCAN-D4": 5.37, "B2GP-PLYP-D3(BJ)": 5.26}, "agreement": "They agree on its sign, and span 0.15 eV (3% of ωB97M-V's).", "of_which_eV": {"zero-point": -0.06, "spin–orbit": -0.04}, "dissociation_energy_of_YCl3(NMe3)⁻_into_these_in_ωB97M-V_eV": 5.45}, {"dissociative attachment": "e⁻ + YCl3(NMe3) → YCl2(NMe3) + Cl⁻", "eV": {"ωB97M-V": 2.24, "PBE0-D3(BJ)": 2.15, "r²SCAN-D4": 2.13, "B2GP-PLYP-D3(BJ)": 2.28}, "agreement": "They agree on its sign, and span 0.15 eV (7% of ωB97M-V's).", "of_which_eV": {"zero-point": -0.05, "spin–orbit": 0.0}, "dissociation_energy_of_YCl3(NMe3)⁻_into_these_in_ωB97M-V_eV": 2.47}, {"ion pair": "e⁻ + YCl3(NMe3) → YCl2(NMe3)⁺ + Cl⁻ + e⁻", "eV": {"ωB97M-V": 7.53, "PBE0-D3(BJ)": 7.49, "r²SCAN-D4": 7.48, "B2GP-PLYP-D3(BJ)": 7.6}, "agreement": "They agree on its sign, and span 0.12 eV (2% of ωB97M-V's).", "of_which_eV": {"zero-point": -0.04, "spin–orbit": 0.0}}]}, {"parts": [{"species": "YCl3", "name": "yttrium trichloride", "spins": {"YCl3": "singlet", "YCl3⁺": "doublet", "YCl3⁻": "doublet"}, "in_ωB97M-V_eV": {"adiabatic ionisation energy": 10.6, "adiabatic electron affinity": 1.45}}, {"species": "NMe3", "name": "trimethylamine", "spins": {"NMe3": "singlet", "NMe3⁺": "doublet"}, "in_ωB97M-V_eV": {"adiabatic ionisation energy": 7.72}, "notes": ["No form of NMe3⁻ was found that holds its electron and lies less than 1 eV above NMe3, in ωB97X-D3(BJ) and without zero-point energy."]}], "thresholds": [{"bond dissociation energy at 0 K": "YCl3(NMe3) → YCl3 + NMe3", "eV": {"ωB97M-V": 1.74, "PBE0-D3(BJ)": 1.72, "r²SCAN-D4": 1.7, "B2GP-PLYP-D3(BJ)": 1.87}, "agreement": "They agree on its sign, and span 0.17 eV (10% of ωB97M-V's).", "of_which_eV": {"zero-point": -0.08, "spin–orbit": 0.0}}, {"dissociative ionisation": "e⁻ + YCl3(NMe3) → YCl3⁺ + NMe3 + 2 e⁻", "eV": {"ωB97M-V": 12.35, "PBE0-D3(BJ)": 12.12, "r²SCAN-D4": 12.02, "B2GP-PLYP-D3(BJ)": 12.48}, "agreement": "They agree on its sign, and span 0.46 eV (4% of ωB97M-V's).", "of_which_eV": {"zero-point": -0.07, "spin–orbit": 0.0}, "dissociation_energy_of_YCl3(NMe3)⁺_into_these_in_ωB97M-V_eV": 3.36}, {"dissociative ionisation": "e⁻ + YCl3(NMe3) → YCl3 + NMe3⁺ + 2 e⁻", "eV": {"ωB97M-V": 9.47, "PBE0-D3(BJ)": 9.28, "r²SCAN-D4": 9.17, "B2GP-PLYP-D3(BJ)": 9.57}, "agreement": "They agree on its sign, and span 0.40 eV (4% of ωB97M-V's).", "of_which_eV": {"zero-point": -0.12, "spin–orbit": 0.0}, "dissociation_energy_of_YCl3(NMe3)⁺_into_these_in_ωB97M-V_eV": 0.48}, {"dissociative attachment": "e⁻ + YCl3(NMe3) → YCl3⁻ + NMe3", "eV": {"ωB97M-V": 0.29, "PBE0-D3(BJ)": 0.18, "r²SCAN-D4": 0.11, "B2GP-PLYP-D3(BJ)": 0.35}, "agreement": "They agree on its sign, and span 0.24 eV (83% of ωB97M-V's).", "of_which_eV": {"zero-point": -0.09, "spin–orbit": 0.0}, "dissociation_energy_of_YCl3(NMe3)⁻_into_these_in_ωB97M-V_eV": 0.52}, {"ion pair": "e⁻ + YCl3(NMe3) → YCl3⁻ + NMe3⁺ + e⁻", "eV": {"ωB97M-V": 8.02, "PBE0-D3(BJ)": 7.74, "r²SCAN-D4": 7.58, "B2GP-PLYP-D3(BJ)": 8.05}, "agreement": "They agree on its sign, and span 0.47 eV (6% of ωB97M-V's).", "of_which_eV": {"zero-point": -0.13, "spin–orbit": 0.0}}]}], "notes": ["In ωB97M-V the lowest dissociative ionisation here is e⁻ + YCl3(NMe3) → YCl3 + NMe3⁺ + 2 e⁻, at 9.47 eV. It's the lowest in the other methods too.", "In ωB97M-V the lowest dissociative attachment here is e⁻ + YCl3(NMe3) → YCl3⁻ + NMe3, at 0.29 eV. It's the lowest in the other methods too."]}, "structures": [{"species": "YCl3(NMe3)", "spin": "singlet", "in_ωB97X-D3(BJ)": {"parts": [{"part": "Y", "count": 1, "Hirshfeld_charge_e": 0.62}, {"part": "Cl", "count": 3, "distances_Å": {"Y–Cl": 2.467}, "Hirshfeld_charge_e": -0.32}, {"part": "NMe3", "count": 1, "distances_Å": {"Y–N": 2.379}, "Hirshfeld_charge_e": 0.34}], "angles_degrees": {"Cl–Y–Cl": [118, 119], "Cl–Y–N": [97]}, "zero_point_energy_eV": 3.453, "atoms_Å": "Y 0.000 0.000 0.000; Cl -0.107 -2.256 0.992; Cl 1.412 1.705 1.089; Cl -1.884 0.755 -1.400; C 2.748 -1.018 -1.178; N 1.492 -0.525 -1.777; C 0.868 -1.565 -2.616; C 1.731 0.705 -2.557; H 3.174 -0.239 -0.529; H 2.538 -1.912 -0.573; H 3.481 -1.276 -1.963; H -0.082 -1.187 -3.021; H 0.665 -2.456 -2.004; H 1.533 -1.844 -3.452; H 2.160 1.476 -1.901; H 2.429 0.509 -3.390; H 0.777 1.070 -2.963"}}, {"species": "YCl3(NMe3)⁺", "spin": "doublet", "⟨S²⟩_in_ωB97M-V": 0.75, "starts_relaxed": {"by the learned potential": 20, "by DFT": 2}, "in_ωB97X-D3(BJ)": {"parts": [{"part": "Y", "count": 1, "Hirshfeld_charge_e": 0.89, "Hirshfeld_spin": 0.0}, {"part": "Cl", "count": 3, "distances_Å": {"Y–Cl": 2.42}, "Hirshfeld_charge_e": -0.26, "Hirshfeld_spin": 0.0}, {"part": "NMe3", "count": 1, "distances_Å": {"Y–N": 4.102}, "Hirshfeld_charge_e": 0.88, "Hirshfeld_spin": 0.99}], "angles_degrees": {"Cl–Y–Cl": [105], "Cl–Y–N": [66, 67]}, "zero_point_energy_eV": 3.372, "atoms_Å": "Y 0.000 0.000 0.000; Cl 0.768 -2.294 0.066; Cl 2.018 1.338 0.019; Cl -0.921 0.286 -2.221; C 3.587 -1.352 -2.083; N 2.599 -0.913 -3.040; C 1.655 -1.859 -3.588; C 2.598 0.456 -3.500; H 3.514 -0.714 -1.187; H 3.425 -2.403 -1.820; H 4.589 -1.208 -2.524; H 0.953 -1.353 -4.261; H 1.115 -2.338 -2.754; H 2.218 -2.643 -4.125; H 3.337 1.046 -2.945; H 2.825 0.461 -4.581; H 1.586 0.873 -3.361"}}, {"species": "YCl3(NMe3)⁻", "spin": "doublet", "⟨S²⟩_in_ωB97M-V": 0.75, "starts_relaxed": {"by the learned potential": 20, "by DFT": 3}, "in_ωB97X-D3(BJ)": {"parts": [{"part": "Y", "count": 1, "Hirshfeld_charge_e": 0.1, "Hirshfeld_spin": 0.9}, {"part": "Cl", "count": 3, "distances_Å": {"Y–Cl": 2.532}, "Hirshfeld_charge_e": -0.37, "Hirshfeld_spin": 0.02}, {"part": "NMe3", "count": 1, "distances_Å": {"Y–N": 2.675}, "Hirshfeld_charge_e": 0.01, "Hirshfeld_spin": 0.03}], "angles_degrees": {"Cl–Y–Cl": [118], "Cl–Y–N": [82]}, "zero_point_energy_eV": 3.445, "atoms_Å": "Y 0.000 0.000 0.000; Cl 1.099 -2.201 -0.601; Cl 0.013 1.843 -1.735; Cl -0.069 0.664 2.443; C 2.594 2.161 0.670; N 2.553 0.750 0.272; C 3.244 0.568 -1.008; C 3.178 -0.082 1.305; H 3.642 2.507 0.796; H 2.055 2.288 1.619; H 2.101 2.770 -0.100; H 4.311 0.864 -0.928; H 3.183 -0.487 -1.308; H 2.754 1.182 -1.776; H 3.121 -1.138 1.005; H 4.242 0.200 1.451; H 2.636 0.044 2.252"}}], "run_times": ["ωB97X-D3(BJ) relaxations of a neutral species, with its vibrations, and its single points in four functionals and with spin–orbit coupling, and its ions at that structure, its Hartree–Fock orbitals and its dipole in small fields, in PySCF, 2 runs (16 to 17 atoms): 984 to 1,687 s each on 8 vCPUs (AMD EPYC).", "search over the ions' shapes, conformers and spins, with the learned potential OrbMol-v2, 4 runs (4 to 17 atoms): 22 to 82 s each on 4 vCPUs (AMD EPYC).", "ωB97X-D3(BJ) relaxations of a cation, with its vibrations, and its single points in four functionals and with spin–orbit coupling, in PySCF, 2 runs (16 to 17 atoms): 807 to 1,651 s each on 8 vCPUs (AMD EPYC, Intel Xeon).", "ωB97X-D3(BJ) relaxations of an anion, with its vibrations, and its single points in four functionals and with spin–orbit coupling, in PySCF, 2 runs (16 to 17 atoms): 2,038 to 2,244 s each on 8 vCPUs (AMD EPYC, Intel Xeon).", "search over shapes, conformers and spins, with the learned potential OrbMol-v2 (16 atoms): 43 s on 4 vCPUs (AMD EPYC).", "ωB97X-D3(BJ) relaxations of a neutral species, with its vibrations, and its single points in four functionals and with spin–orbit coupling, and its ions at that structure, its Hartree–Fock orbitals and its dipole in small fields, in PySCF, 3 runs (1 to 13 atoms): 20 to 371 s each on 4 vCPUs (AMD EPYC).", "ωB97X-D3(BJ) relaxations of a cation, with its vibrations, and its single points in four functionals and with spin–orbit coupling, in PySCF, 3 runs (1 to 13 atoms): 14 to 342 s each on 4 vCPUs (AMD EPYC).", "ωB97X-D3(BJ) relaxations of an anion, with its vibrations, and its single points in four functionals and with spin–orbit coupling, in PySCF, 2 runs (1 to 4 atoms): 13 to 439 s each on 4 vCPUs (AMD EPYC).", "ωB97X-D3(BJ) relaxations of an anion, in PySCF (13 atoms): 129 s on 4 vCPUs (AMD EPYC)."]}